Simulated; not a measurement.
{"formula": "C18H15IO2S", "space_group": "P2_1", "property": "relaxed structure and formation energy", "method": {"name": "r²SCAN+rVV10", "program": "dft", "known_error": "On molecular and organic crystals with hydrogen in our tests, none with a Hubbard U, it put 14 formation energies 0.1 eV per atom below their measured enthalpies, and made volumes 5% too small, on average. Its competing phases and elements may have used any of our builds. Put on one zero, their energies agreed within 0.13 meV per atom in nine of ten, but about one magnetic run in fifty ended in another state."}, "notes": ["The values with spin–orbit coupling rest on a further run, with no atom moved. All the others leave it out.", "The hull is built from a list of measured and predicted phases of these elements, in the same method. Most of those were relaxed by a learned potential and then loosely by DFT, which in a few left the potential's cell as it was.", "The formation energy leaves out zero-point energy, which matters with so much hydrogen.", "The cohesive energy is relative to free atoms, and not to free molecules.", "An organic compound can lie far above the hull and still keep, since its bonds change only over high barriers.", "The groups are judged by their atoms' distances, and leave out bonds to metals.", "A label such as C1 counts that element's sites, in the structure's order.", "The formation energy is relative to graphite, H₂ molecules, O₂ molecules, orthorhombic S₈ and solid I₂.", "Our list of phases has no other structure of this formula, so none was compared.", "In a crystal of molecules, the gap in r²SCAN+rVV10 was typically 35 to 45% narrower than by G₀W₀ in our tests."], "structure": {"cell": {"a": 9.942, "b": 8.391, "c": 10.367, "beta": 116.36}, "sites": [["C", "2a", 0.0132, 0, 0.2773], ["C", "2a", 0.0397, 0.603, 0.8359], ["C", "2a", 0.0612, 0.4158, 0.5254], ["C", "2a", 0.0765, 0.5046, 0.6456], ["C", "2a", 0.1471, 0.8933, 0.3164], ["C", "2a", 0.1624, 0.4372, 0.4687], ["C", "2a", 0.1682, 0.8404, 0.1855], ["C", "2a", 0.1968, 0.6142, 0.7061], ["C", "2a", 0.2249, 0.1703, 0.9007], ["C", "2a", 0.2423, 0.1209, 0.7813], ["C", "2a", 0.2811, 0.5463, 0.5302], ["C", "2a", 0.2925, 0.9734, 0.4204], ["C", "2a", 0.299, 0.6357, 0.6493], ["C", "2a", 0.3196, 0.2881, 0.9893], ["C", "2a", 0.3545, 0.1872, 0.7519], ["C", "2a", 0.3767, 0.1378, 0.6256], ["C", "2a", 0.4313, 0.3561, 0.9613], ["C", "2a", 0.4486, 0.3043, 0.8424], ["H", "2a", 0.0042, 0.1227, 0.0872], ["H", "2a", 0.0292, 0.83, 0.5224], ["H", "2a", 0.0642, 0.7906, 0.1032], ["H", "2a", 0.1303, 0.7871, 0.3689], ["H", "2a", 0.1497, 0.3665, 0.3763], ["H", "2a", 0.1382, 0.1174, 0.9233], ["H", "2a", 0.1679, 0.0311, 0.7106], ["H", "2a", 0.1997, 0.9412, 0.1376], ["H", "2a", 0.2571, 0.7513, 0.2163], ["H", "2a", 0.3162, 0.0765, 0.3696], ["H", "2a", 0.3603, 0.5618, 0.4855], ["H", "2a", 0.3868, 0.8905, 0.4543], ["H", "2a", 0.3905, 0.7202, 0.6968], ["H", "2a", 0.4652, 0.8553, 0.1819], ["H", "2a", 0.5034, 0.4486, 0.0304], ["O", "2a", 0.2781, 0.0266, 0.5462], ["O", "2a", 0.4737, 0.1915, 0.5969], ["S", "2a", 0.1964, 0.7082, 0.8549], ["I", "2a", 0.2941, 0.3671, 0.1693]], "relaxed_in": "r²SCAN+rVV10", "before_relaxation": {"source": "a measured one from the Crystallography Open Database", "space_group": "P2_1", "cell": {"a": 10.059, "b": 8.53, "c": 10.443, "beta": 116.25}, "sites": [["C", "2a", 0.0124, 0, 0.2793], ["C", "2a", 0.0389, 0.6012, 0.8322], ["C", "2a", 0.0625, 0.4162, 0.524], ["C", "2a", 0.0763, 0.5034, 0.6435], ["C", "2a", 0.1454, 0.894, 0.3185], ["C", "2a", 0.1612, 0.439, 0.4676], ["C", "2a", 0.1641, 0.8363, 0.1879], ["C", "2a", 0.195, 0.6107, 0.7033], ["C", "2a", 0.2316, 0.167, 0.9004], ["C", "2a", 0.2468, 0.119, 0.7818], ["C", "2a", 0.2782, 0.5445, 0.5285], ["C", "2a", 0.2895, 0.9769, 0.4169], ["C", "2a", 0.2961, 0.6332, 0.6473], ["C", "2a", 0.3237, 0.2855, 0.987], ["C", "2a", 0.3564, 0.1857, 0.7504], ["C", "2a", 0.3777, 0.1366, 0.6232], ["C", "2a", 0.4316, 0.3519, 0.9567], ["C", "2a", 0.4483, 0.3009, 0.8388], ["H", "2a", 0.0065, 0.1143, 0.1057], ["H", "2a", 0.015, 0.8416, 0.5177], ["H", "2a", 0.0701, 0.7926, 0.1173], ["H", "2a", 0.1328, 0.8005, 0.3699], ["H", "2a", 0.1494, 0.3815, 0.3853], ["H", "2a", 0.1592, 0.1201, 0.9233], ["H", "2a", 0.183, 0.0405, 0.7211], ["H", "2a", 0.1932, 0.9244, 0.1456], ["H", "2a", 0.241, 0.7552, 0.2177], ["H", "2a", 0.3064, 0.0679, 0.3672], ["H", "2a", 0.3464, 0.5562, 0.4888], ["H", "2a", 0.3743, 0.9041, 0.444], ["H", "2a", 0.3748, 0.7065, 0.6887], ["H", "2a", 0.4766, 0.8453, 0.1816], ["H", "2a", 0.4941, 0.4319, 0.0163], ["O", "2a", 0.2767, 0.0288, 0.5436], ["O", "2a", 0.4735, 0.1874, 0.5943], ["S", "2a", 0.195, 0.7045, 0.8514], ["I", "2a", 0.2984, 0.3642, 0.1659]]}}, "values": {"formation_energy_eV_per_atom": -0.098, "energy_above_hull_meV_per_atom": 175, "cohesive_energy_eV_per_atom": 5.07, "band_gap_eV": 2.89, "gap_is_direct": false, "least_direct_gap_eV": 2.92, "density_g_per_cm3": 1.81, "volume_Å3_per_atom": 10.47, "magnetic_order": "none", "formation_energy_with_spin_orbit_eV_per_atom": -0.097, "band_gap_with_spin_orbit_eV": 2.9, "least_direct_gap_with_spin_orbit_eV": 2.92, "covalent_groups_of_non_metals_per_formula_unit": {"C18H15IO2S": 1}, "dimensions_of_bonding": 0, "is_polar": true, "nearest_neighbours_Å": {"C–H": 1.08, "C–O": 1.22, "C–C": 1.36, "C–S": 1.72, "C–I": 2.1}, "neighbours": {"C1, C4 and C15": "3 C at 1.36 to 1.50 Å", "C2": "1 H at 1.08 Å, 1 C at 1.36 Å and 1 S at 1.72 Å (C–C–S 114°)", "C3, C6, C9, C10, C11, C13, C17 and C18": "1 H at 1.08 to 1.09 Å and 2 C at 1.38 to 1.40 Å (C–C–C 118 to 121°)", "C5": "1 H at 1.09 Å and 3 C (1 at 1.50, 1 at 1.52 and 1 at 1.53 Å)", "C7": "3 H at 1.09 Å and 1 C at 1.53 Å", "C8": "2 C at 1.39 and 1.42 Å (122° apart) and 1 S at 1.73 Å", "C12": "2 H at 1.09 Å (109° apart), 1 O at 1.44 Å and 1 C at 1.52 Å (O–C–C 109°)", "C14": "2 C at 1.39 Å (122° apart) and 1 I at 2.10 Å", "C16": "2 O at 1.22 and 1.34 Å (123° apart) and 1 C at 1.48 Å", "H1, H2, H3, H4, H5, H6, H7, H8, H9, H10, H11, H12, H13, H14 and H15": "1 C at 1.08 to 1.09 Å", "O1": "2 C at 1.34 and 1.44 Å (116° apart)", "O2": "1 C at 1.22 Å", "S": "2 C at 1.72 and 1.73 Å (91° apart)", "I": "1 C at 2.10 Å"}, "lowest_mixture_of_other_formulas": [{"formula": "C", "share_of_atoms": 0.417}, {"formula": "CH4", "space_group": "I-43m", "share_of_atoms": 0.349, "formation_energy_eV_per_atom": -0.258, "structure_is_from": "the Materials Project"}, {"formula": "(H3O)I·2H2O", "space_group": "Cc", "share_of_atoms": 0.198, "formation_energy_eV_per_atom": -0.923, "structure_is_by_analogy": true}, {"formula": "S", "share_of_atoms": 0.027}, {"formula": "I2", "share_of_atoms": 0.009}], "energy_above_that_mixture_meV_per_atom": 175}, "measured": ["Measured at 103 K: a = 10.059 Å, b = 8.530 Å, c = 10.443 Å and β = 116.25° (Journal of Organic Chemistry, 2007; COD 4022975). The relaxed volume is 3.6% smaller. In the measured cell, the relaxed fractional coordinates put every atom but H within 0.07 Å of its measured place, and every H within 0.22 Å. A measured place of H is often rough, above all where it was found with X-rays, which hardly see H and put it too near the atom that it is bonded to."], "notes_on_the_results": {"notes": ["DFT reaches this structure both by itself and after a learned potential has taken the relaxation's first steps. No distortion of lower symmetry was looked for, except any that an order of spins or orbitals brings, so the crystal may be unstable against one.", "The strongest bonds, judged by their lengths, form separate C₁₈H₁₅O₂SI groups, and the shortest contact between those is H–H at 2.27 Å. Between atoms other than H it is C–C at 3.23 Å.", "No moments survive from a start with parallel spins.", "The band gap is indirect, from Γ to the zone-boundary point k = (0.5, 0, −0.5). The least direct gap lies at the zone-boundary point k = (0.5, 0, −0.5). Here k is in the reciprocal axes of the conventional cell."]}, "run_times": {"relaxation_and_ground_state": ["The learned potential PET-MAD, first guess at the structure, which DFT may not use (74 atoms): 51 s on 4 vCPUs (AMD EPYC).", "r²SCAN+rVV10 single point, 3 runs (74 atoms): from 6 s (8 k-points) to 51 s (18 k-points, spin-polarised) on 16 vCPUs, summing to 72 s.", "r²SCAN+rVV10 relaxation, 3 runs (74 atoms): from 37 s (8 k-points, 12 steps) to 88 s (18 k-points, 14 steps) on 16 vCPUs (Intel Xeon), summing to 3.0 min.", "r²SCAN+rVV10 single point with band energies, 2 runs (74 atoms, 16 k-points): 13 s (bands at 10 k-points) and 79 s (bands at 60 k-points) on 16 vCPUs.", "r²SCAN+rVV10+SOC single point with band energies (74 atoms, 8 k-points, bands at 13 k-points): 32 s on 16 vCPUs (AMD EPYC).", "Together these used 1.7 vCPU-hours."]}}